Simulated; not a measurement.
{"formula": "IrSe2F", "space_group": "C2/m", "property": "phonon spectrum", "method": {"name": "harmonic phonons by finite displacements in r²SCAN", "program": "The DFT code for the forces and phonopy 4.13 for the interpolation, with our own scripts for the force constants and sums", "known_error": "In our tests of r²SCAN on insulators without moments, the highest optical frequency at Γ, without any longitudinal shift, was typically 1.3% from the measured one (91 crystals) and the entropy at 298 K 1.2% (62), with nine in ten within about 6 and 4%, but one soft polar mode was 30% too low."}, "notes": ["The force constants are from frozen waves at 6 distinct wavevectors, on a superlattice that is at least 9 Å across.", "The LO–TO splitting is from Born charges and ε∞ found by perturbation theory with r²SCAN.", "The optical frequencies at Γ are without the shift of the longitudinal modes.", "On a superlattice under 10 Å across the displacements may be off by 5% or more, since it has few of the long waves on which they rest.", "The sums over the modes are given whether or not the crystal survives to each temperature, and leave out anharmonicity and thermal expansion.", "An instability between the calculated wavevectors could be missed, as could a weak one to a uniform strain.", "The Debye temperature is that of a Debye spectrum with the same mean frequency, and can lie far from the usual one, which rests on the sound waves.", "The dispersion's lines are in the reciprocal axes of the conventional cell, and run from Γ up to the wave that doubles the primitive cell. A point with * is interpolated, which is least sure for the lowest branches, and can make a real mode imaginary. At ζ = 0 the longitudinal modes have their shift for that direction. On a superlattice under 10 Å across, a low mode with * can be off by half or more, as one was in our test of HfVGe.", "Wavevectors q are in the reciprocal axes of the conventional cell. After ≡ comes the shortest equivalent one.", "The values leave out spin–orbit coupling."], "caution": "The crystal's structure or ground state is in some doubt; see the notes after the results.", "structure": {"cell": {"a": 6.449, "b": 10.098, "c": 4.635, "beta": 95.23}, "sites": [["Ir", "4g", 0, 0.1685, 0], ["Se", "8j", 0.1952, 0.328, 0.291], ["F", "4i", 0.1374, 0, 0.2235]], "relaxed_in": "r²SCAN", "starting_structure": "a calculated one from the Alexandria database"}, "values": {"has_imaginary_modes": false, "highest_frequency_cm-1": 404, "optical_frequencies_at_gamma_cm-1": [108, 128, 139, 148, 160, 161, 168, 181, 200, 209, 213, 215, 224, 240, 250, 256, 280, 334, 343, 350, 386], "highest_longitudinal_frequency_at_gamma_cm-1": 398, "frequencies_at_zone_boundary_cm-1": {"q = (1, 0, 0) ≡ (0, 1, 0)": [30, 42, 97, 107, 108, 112, 144, 144, 169, 178, 195, 201, 209, 211, 216, 219, 246, 248, 262, 263, 337, 371, 396, 404], "q = (1/2, 1/2, 0)": [47, 74, 76, 98, 105, 114, 144, 159, 166, 171, 198, 198, 206, 209, 215, 221, 248, 248, 262, 267, 340, 352, 370, 391], "q = (0, 0, 1/2)": [59, 70, 91, 107, 119, 121, 148, 158, 163, 165, 197, 197, 199, 204, 221, 223, 238, 254, 254, 275, 342, 365, 374, 393], "q = (1/2, 1/2, 1/2)": [73, 89, 94, 102, 106, 108, 121, 125, 162, 173, 189, 193, 211, 212, 229, 232, 244, 244, 268, 274, 339, 357, 366, 390], "q = (1, 0, 1/2) ≡ (0, 1, 1/2)": [83, 84, 94, 104, 108, 110, 111, 127, 154, 191, 197, 201, 201, 207, 214, 231, 243, 249, 253, 293, 330, 349, 354, 385]}, "dispersion_cm-1": {"(ζ, 0, 0)": {"ζ = 0": [0, 0, 0, 108, 128, 139, 148, 161, 161, 168, 181, 200, 209, 213, 215, 224, 240, 254, 256, 280, 334, 343, 354, 386], "ζ = 1/4*": [23, 39, 52, 104, 114, 139, 146, 158, 163, 172, 184, 204, 207, 208, 214, 225, 242, 253, 258, 277, 337, 346, 356, 387], "ζ = 1/2*": [49, 71, 89, 92, 106, 108, 154, 155, 161, 176, 196, 200, 205, 211, 211, 223, 245, 250, 260, 270, 339, 360, 362, 390], "ζ = 3/4*": [55, 64, 84, 87, 112, 121, 135, 154, 169, 176, 197, 201, 208, 209, 216, 219, 247, 248, 261, 264, 338, 368, 387, 394], "ζ = 1": [30, 42, 97, 107, 108, 112, 144, 144, 169, 178, 195, 201, 209, 211, 216, 219, 246, 248, 262, 263, 337, 371, 396, 404]}, "(0, ζ, 0)": {"ζ = 0": [0, 0, 0, 108, 129, 139, 148, 160, 161, 168, 181, 201, 209, 213, 215, 224, 240, 250, 256, 280, 334, 350, 386, 398], "ζ = 1/4*": [12, 17, 32, 105, 124, 140, 144, 158, 167, 169, 181, 202, 208, 213, 214, 223, 241, 250, 257, 278, 334, 353, 387, 399], "ζ = 1/2*": [22, 31, 61, 102, 118, 127, 147, 155, 169, 172, 186, 205, 207, 212, 213, 222, 243, 249, 259, 272, 335, 361, 391, 401], "ζ = 3/4*": [29, 39, 85, 104, 113, 116, 145, 149, 169, 177, 192, 203, 209, 211, 215, 220, 245, 248, 261, 266, 337, 368, 394, 403], "ζ = 1": [30, 42, 97, 107, 108, 112, 144, 144, 169, 178, 195, 201, 209, 211, 216, 219, 246, 248, 262, 263, 337, 371, 396, 404]}, "(0, 0, ζ)": {"ζ = 0": [0, 0, 0, 108, 128, 139, 148, 160, 161, 168, 181, 200, 209, 213, 215, 224, 240, 256, 260, 280, 334, 343, 353, 386], "ζ = 1/8*": [17, 25, 36, 110, 123, 140, 145, 159, 161, 169, 181, 199, 211, 212, 214, 221, 240, 259, 260, 278, 335, 346, 356, 387], "ζ = 1/4*": [35, 48, 69, 112, 116, 136, 144, 159, 160, 169, 186, 198, 206, 211, 217, 219, 239, 256, 267, 270, 337, 354, 363, 390], "ζ = 3/8*": [51, 64, 94, 99, 121, 124, 146, 159, 161, 167, 192, 198, 202, 205, 220, 221, 239, 254, 260, 273, 340, 362, 371, 392], "ζ = 1/2": [59, 70, 91, 107, 119, 121, 148, 158, 163, 165, 197, 197, 199, 204, 221, 223, 238, 254, 254, 275, 342, 365, 374, 393]}}, "density_of_states": {"bin_width_cm-1": 25, "percent_of_modes": [0, 2, 5, 7, 10, 7, 8, 9, 16, 10, 8, 2, 0, 4, 7, 5, 0]}, "mean_frequency_cm-1": 204, "mean_frequency_by_element_cm-1": {"Ir": 159, "Se": 184, "F": 286}, "debye_temperature_of_the_mean_frequency_K": 390, "widest_gap_cm-1": 37, "branch_groups": [{"branches": 20, "range_cm-1": [0, 293], "kinetic_energy_percent": {"Se": 60, "Ir": 29, "F": 12}}, {"branches": 4, "range_cm-1": [330, 404], "kinetic_energy_percent": {"F": 92}}], "zero_point_energy_meV_per_atom": 37.8, "vibrational_free_energy_meV_per_atom": {"50 K": 37, "100 K": 34, "200 K": 18, "298 K": -8, "600 K": -129, "1000 K": -350}, "vibrational_entropy_J_per_K_mol_atoms": {"50 K": 2.7, "100 K": 9.1, "200 K": 21.1, "298 K": 29.8, "600 K": 46.4, "1000 K": 58.9}, "isochoric_heat_capacity_J_per_K_mol_atoms": {"50 K": 5.5, "100 K": 13.4, "200 K": 20.5, "298 K": 22.7, "600 K": 24.4, "1000 K": 24.7}, "isochoric_specific_heat_at_298_K_J_per_g_K": 0.246, "mean_on_site_force_constant_N_per_m": {"Ir": 364, "Se": 178, "F": 103}, "rms_displacement_along_one_axis_at_298_K_Å": {"Ir": 0.073, "Se": 0.084, "F": 0.108}, "rms_displacement_along_one_axis_at_0_K_Å": {"Ir": 0.028, "Se": 0.038, "F": 0.062}, "rms_displacement_by_axis_at_298_K_Å": {"Ir": {"a": 0.068, "b": 0.082, "c": 0.067}, "Se": {"a": 0.079, "b": 0.093, "c": 0.079}, "F": {"a": 0.122, "b": 0.099, "c": 0.107}}}, "ground_state": {"method": "r²SCAN", "program": "dft", "energy_above_hull_meV_per_atom": 34, "magnetic_order": "none"}, "notes_on_the_results": {"notes": ["The zone's boundary is listed only where a wave doubles the cell. The softest mode there has 57% of its kinetic energy on Se and 43% on Ir, and moves the atoms mostly along a. Se moves furthest.", "The remaining notes are on the crystal's structure and ground state.", "In r²SCAN, a gap as narrow as this crystal's is often half the real one, or less."]}, "run_times": {"this_property": ["r²SCAN single point (8 atoms, 384 k-points): 28 s on 4 vCPUs (AMD EPYC).", "r²SCAN single point, 59 runs: from 13 s (8 atoms, 384 k-points) to 45 s (16 atoms, 192 k-points) on 16 vCPUs, summing to 26 min.", "r²SCAN DFPT permittivity and Born charges with their ground state (8 atoms, 160 k-points, further k-points of its own for the field's response): 71 s on 16 vCPUs (AMD EPYC).", "phonopy, phonon spectrum and thermal properties from given force constants (8 atoms): 2 s on 4 vCPUs (AMD EPYC).", "phonopy, phonon density of states from given force constants (8 atoms): 2 s on 4 vCPUs (AMD EPYC).", "phonopy, phonon dispersion from given force constants (8 atoms): 1 s on 4 vCPUs (AMD EPYC).", "Together these used 7.3 vCPU-hours."]}}